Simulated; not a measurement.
{"formula": "La4As2S9", "space_group": "Pbcn", "property": "electric field gradients and quadrupole couplings", "method": {"name": "r²SCAN+rVV10", "program": "dft", "known_error": "In our tests on 74 crystals, 83 quadrupole couplings of various elements lay typically 10% from the measured ones, and within 25% four times in five, though small ones can be far off."}, "notes": ["The gradients are for atoms at rest. Vzz is the tensor's principal value of largest size. A coupling is the size of eQVzz/h, for the isotope's tabulated quadrupole moment Q (Stone, IAEA, INDC(NDS)-0833, 2021). A site's number counts its element's sites in the structure's order.", "The remaining notes are on the crystal's structure and ground state.", "The gap in r²SCAN+rVV10 is typically 20 to 30% too narrow, by our tests."], "caution": "Some of these results are doubtful; see the notes after them.", "values": {"sites": {"La1": {"Vzz_1e21_V_per_m2": -5.01, "asymmetry": 0.33, "isotope": "139La", "quadrupole_coupling_size_MHz": 24.9, "highest_NQR_line_MHz": 5.29}, "La2": {"Vzz_1e21_V_per_m2": 3.59, "asymmetry": 0.82, "isotope": "139La", "quadrupole_coupling_size_MHz": 17.9, "highest_NQR_line_MHz": 3.56}, "As": {"Vzz_1e21_V_per_m2": -17.1, "asymmetry": 0.02, "Vzz_axis": "at 54° to its shortest bond (to S)", "isotope": "75As", "quadrupole_coupling_size_MHz": 129, "highest_NQR_line_MHz": 64.3}, "S1": {"Vzz_1e21_V_per_m2": -0.89, "asymmetry": 0.95, "isotope": "33S", "quadrupole_coupling_size_MHz": 1.5, "highest_NQR_line_MHz": 0.854}, "S2": {"Vzz_1e21_V_per_m2": 15.7, "asymmetry": 0.15, "isotope": "33S", "quadrupole_coupling_size_MHz": 26.3, "highest_NQR_line_MHz": 13.2}, "S3": {"Vzz_1e21_V_per_m2": 15.3, "asymmetry": 0.24, "isotope": "33S", "quadrupole_coupling_size_MHz": 25.7, "highest_NQR_line_MHz": 13.0}, "S4": {"Vzz_1e21_V_per_m2": 16.5, "asymmetry": 0.31, "isotope": "33S", "quadrupole_coupling_size_MHz": 27.6, "highest_NQR_line_MHz": 14.0}, "S5": {"Vzz_1e21_V_per_m2": 0.73, "asymmetry": 0.57, "isotope": "33S", "quadrupole_coupling_size_MHz": 1.22, "highest_NQR_line_MHz": 0.642}}}, "structure": {"cell": {"a": 29.626, "b": 7.102, "c": 7.155}, "sites": [["La", "8d", 0.0565, 0.2048, 0.0435], ["La", "8d", 0.2066, 0.2941, 0.3156], ["As", "8d", 0.0956, 0.3048, 0.5694], ["S", "4c", 0, 0.9382, 0.25], ["S", "8d", 0.0405, 0.4158, 0.3852], ["S", "8d", 0.1196, 0.0758, 0.369], ["S", "8d", 0.1429, 0.4492, 0.0185], ["S", "8d", 0.2361, 0.0006, 0.0672]], "relaxed_in": "r²SCAN+rVV10", "starting_structure": "a guess, made by putting other elements into another crystal's structure, and relaxing or resizing it with learned potentials"}, "ground_state": {"method": "r²SCAN+rVV10", "program": "dft", "energy_above_hull_meV_per_atom": 0, "magnetic_order": "none"}, "notes_on_the_results": {"notes": ["Among the atoms of As, Vzz lies along 4 different directions.", "By Löwdin's projections, As's p orbital along the axis of Vzz holds 1.12 electrons, and the two across it 0.82 each on average. These counts move charge from anions to cations, so they compare only between sites with like neighbours, and to about 0.03 electron. In our tests such counts followed large changes of a gradient, but not always those of about 10%.", "Where the asymmetry is near 1, Vzz's sign and axis say little."]}, "run_times": {"this_property": ["r²SCAN+rVV10 single point with electric field gradients (60 atoms, 30 k-points): 91 s on 16 vCPUs (Intel Xeon).", "r²SCAN+rVV10 single point (60 atoms, 30 k-points): 75 s on 16 vCPUs (AMD EPYC).", "Together these used 44 vCPU-minutes."]}}